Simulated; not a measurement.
{"property": "core-level binding energies and their shifts (XPS)", "surface": "bare Mo(110)", "species": "N2H4 (hydrazine), adsorbed whole. 2 of its N are each bonded to 1 Mo of the surface.", "structure_from": "r²SCAN+rVV10 in our DFT code relaxed it, after a search with a learned potential. It's the lowest structure found in which the adsorbate stays whole, and its reactions, which may lead lower, weren't searched for. In that functional it lies at -1.89 eV from the clean slab and the free adsorbate.", "series": ["Core levels after adsorption of N2H4 on the close-packed faces of bare metals, changing the metal", "Core levels after adsorption of N2H4 on the metals, nitrides and oxides that meet in selective deposition, changing the surface"], "slab": "The slab was cut from the bulk crystal, with 4 atomic layers. The lowest 2 are held at the bulk's places. Here its cell has 64 Mo, 2 N and 4 H in all, on 1.12 nm², which makes 0.89 of the added species per nm².", "definition": "A binding energy is the energy that takes one electron out of that atom's core shell, with the other electrons relaxed and the nuclei held, as in the main line of an X-ray photoelectron spectrum (XPS). It counts from the Fermi level. For a shift from a gas, the clean face's work function is added. A shift is this line less the other, so that a positive one is a higher binding energy. Its initial-state part is the change in the depth of the shell's Kohn–Sham level without a hole, and its final-state part is the rest, which is negative where the hole is better screened. Satellites, multiplets and vibrations are left out.", "method": "Plane-wave PAW DFT in VASP 6.6.1, in r²SCAN, RPBE and PBEsol, all on that one structure, with a cutoff of 450 eV, real-space projectors, Gaussian smearing of 0.15 eV, a Γ-centred 3×3 mesh, and the Coulomb kernel cut off across the vacuum. The PAW files are Mo_sv, N_GW and H. Each energy is the difference of two self-consistent total energies, with and without the hole (ΔSCF). The hole is spherical and has no spin, and the rest of the core is frozen. The runs have no spin. The electron goes to the Fermi level. Our own classical correction, for a charge and its mirror image with the calculated dipole, takes out the repulsion of the hole's periodic images. Charges are Bader's, from critic2, and count the hole's own. They're only a rough guide to a shift, since a hole makes its atom's basin swell, and the border between two atoms of one element moves easily. So a species' gain of Bader electrons overstates what the hole draws from the slab, most of all where its atom is bonded to the surface. A bond here is a distance within about 0.4 Å of the sum of two covalent radii.", "scale": "The calculation gives only differences, so each functional is made to match one measured line of each element, which no shift depends on: N 1s at 405.52 eV in NH3 gas (as given by Jana and Herbert, 2023); Mo 3d5/2 at 227.9 eV from the Fermi level in molybdenum (as given by the X-Ray Data Booklet).", "known_errors": "Our lab check was on faces of metals, clean and with atoms or small molecules. r²SCAN missed 19 measured shifts of the substrate's own top atoms by 0.07 eV on average, or 20% of their mean size (RPBE by 0.06 eV and PBEsol by 0.06 eV), and by 0.1 at most, and had the right sign in 15 of the 15 of 0.2 eV or more. It missed 34 binding energies by 0.20 eV on average, or 0.05% (RPBE by 0.26 eV and PBEsol by 0.27 eV), and by 0.7 at most. In a change of those from one species or surface to another it missed by 0.29 eV, or 23% of the changes' mean size. That met our own marks. On the molecules by which we chose the PAW files, r²SCAN's shifts differed on average from those of all-electron PySCF, whose whole core relaxes, by 0.04 eV for N (1%; 8 molecules; 0.02 eV in the final-state part alone) and 0.17 eV for Mo (3%; 4 molecules; 0.04 eV in the final-state part alone). In tests on Al, Cu or Ru, a line moved by 0.02 eV on average and 0.07 at most with the holes twice as far apart, at the same coverage (6 holes, in PBEsol); by 0.01 eV on average and 0.02 at most with a finer k-mesh (6 holes, in PBEsol); by 0.04 eV on average and 0.14 at most with a cutoff of 600 eV and exact projectors (6 holes, in r²SCAN). At the top of a tall species the holes' distance moved one by 0.11 eV. No thicker slab of a metal was tested. No shift of a surface species from a free molecule was checked against measurements, and such a one also has the error of the face's vacuum level. The lines are for this coverage, and include the field of the species in the other cells. In three PBEsol tests outside metals, a quarter of the coverage moved a line by 0.14 to 0.37 eV, or 14 to 27% of the species' change to the vacuum level. A line also depends on its structure: bonds 0.02 Å shorter moved one molecule's Hf 4f by 0.22 eV.", "substrate": {"about": "Its own lines are of a hole in a supercell of 64 atoms of the bulk crystal, at the slab's calculated lattice. The scales' crystals have lattices of their own, so even a pure metal's line can differ a little from the one that sets its scale.", "binding_energy_eV": {"Mo 3d5/2": {"r²SCAN": 227.9, "RPBE": 227.9, "PBEsol": 227.9}}, "clean_face's_work_function_eV": {"r²SCAN": 4.63, "RPBE": 4.45, "PBEsol": 4.74}, "work_function_with_the_species_in_r²SCAN_eV": 3.51}, "lines": [{"line": "N 1s", "atom": "N1", "which_is": "N in N2H4, bonded to 2 H and N, and to Mo of the surface", "atoms_like_it_with_itself": 2, "bond_lengths_ang": {"H": [1.02, 1.02], "N": [1.46], "surface Mo": [2.29]}, "height_over_the_clean_face's_outermost_heavy_atom_ang": 2.3, "binding_energy_eV": {"r²SCAN": 401.17, "RPBE": 401.08, "PBEsol": 401.13}, "shifts": [{"from": "free N2H4's N bonded to 2 H and N", "eV": {"r²SCAN": -0.15, "RPBE": -0.4, "PBEsol": -0.14}, "initial-state_part_in_r²SCAN_eV": 3.52, "final-state_part_in_r²SCAN_eV": -3.67}], "in_r²SCAN": {"bader_charge_without_and_with_the_hole_e": [-0.86, -1.07], "species'_gain_of_bader_electrons_with_the_hole": 0.69, "correction_for_the_hole's_images_already_included_eV": 0.0}}, {"line": "Mo 3d5/2", "atom": "Mo2", "which_is": "surface Mo bonded to 10 Mo, and to N of the species", "atoms_like_it_with_itself": 2, "bond_lengths_ang": {"Mo": "2.67 to 3.19", "species N": [2.29]}, "height_over_the_clean_face's_outermost_heavy_atom_ang": 0.1, "binding_energy_eV": {"r²SCAN": 227.78, "RPBE": 227.76, "PBEsol": 227.77}, "shifts": [{"from": "the substrate's own line", "eV": {"r²SCAN": -0.11, "RPBE": -0.14, "PBEsol": -0.13}, "initial-state_part_in_r²SCAN_eV": 0.01, "final-state_part_in_r²SCAN_eV": -0.12}], "in_r²SCAN": {"bader_charge_without_and_with_the_hole_e": [0.15, -0.29], "correction_for_the_hole's_images_already_included_eV": 0.0}}], "agreement_of_the_functionals": {"shifts_whose_sign_they_agree_on": 2, "shifts_whose_sign_they_disagree_on": 0, "their_mean_span": "0.15 eV, or 110% of the shifts' mean size"}, "clean_face's_top_atoms'_binding_energies_in_r²SCAN_eV": ["Mo bonded to 10 Mo, 0.0 Å deep: 227.71", "Mo bonded to 14 Mo, 2.1 Å deep: 228.03"], "structure": {"about": "In Å, with z along the outward normal. The atoms with lines are numbered, and the rest of the species and the slab's nearest atoms follow.", "cell_ang": [[10.891, 0.0, 0.0], [-3.63, 10.268, 0.0], [0.0, 0.0, 20.0]], "atoms": ["N1 0.00 0.00 0.00", "Mo2 -0.43 0.58 -2.17", "N 0.13 -1.45 0.00", "H 0.81 -1.76 0.70", "H -0.78 -1.84 0.23", "H 0.91 0.39 0.23", "H -0.68 0.31 0.70", "Mo 0.57 -2.04 -2.17", "Mo -1.28 3.12 -2.26", "Mo -3.12 0.55 -2.26", "Mo -1.28 -0.73 -4.39", "Mo 0.52 1.85 -4.40", "Mo 2.38 0.58 -2.31", "Mo -2.25 -2.04 -2.31", "Mo -2.19 1.83 -4.39", "Mo 1.42 -0.72 -4.39", "Mo 1.44 3.13 -2.26"]}, "run_times": ["the ground state of a slab in VASP, in PBEsol and then RPBE and then r²SCAN (70 atoms): 1,615 s on 16 vCPUs (AMD EPYC).", "a core hole of a slab in VASP, in PBEsol and then RPBE and then r²SCAN, 2 runs (70 atoms): 2,057 to 3,126 s each on 16 vCPUs (AMD EPYC)."]}